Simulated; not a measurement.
{"formula": "CdTe", "space_group": "F-43m", "property": "relaxed structure and ground state", "method": {"name": "LAK", "program": "VASP 6.6.1", "in_general": "The crystal is relaxed with density functional theory in VASP, a plane-wave PAW code, using LAK, a meta-GGA functional, with spin. DFT starts from a learned potential's guess (PET-MAD or PET-OMat) where that lies near the starting structure, and from the starting structure too where the guess goes far. A few collinear magnetic orders are tried wherever a moment survives, and the relaxation keeps the starting symmetry unless such an order lowers it. All this is at 0 K, for perfectly ordered crystals, without zero-point energy, spin–orbit coupling, a Hubbard U or long-range dispersion forces. VASP gives the energies, forces and stresses, and our own optimiser moves the atoms and the cell, with the stress corrected for the finite cutoff.", "caveats": ["Spin–orbit coupling, which is left out, may narrow this gap. In our tests on 257 tellurides, pooled over methods from PBE and r²SCAN to hybrids and G₀W₀, it took 0.2 eV off the gap in the median, and up to 0.6."]}, "values": {"volume_Å3_per_atom": 37.46, "density_g_per_cm3": 5.32, "formation_energy_eV_per_atom": -0.63, "band_gap_eV": 1.11, "least_direct_gap_eV": 1.11, "magnetic_order": "none"}, "structure": {"cell": {"a": 6.692}, "sites": [["Cd", "4a", 0, 0, 0], ["Te", "4c", 0.25, 0.25, 0.25]], "relaxed_in": "LAK", "starting_structure": "a measured one from the Crystallography Open Database", "before_relaxation": {"space_group": "F-43m", "cell": {"a": 6.48}, "sites": [["Cd", "4a", 0, 0, 0], ["Te", "4c", 0.25, 0.25, 0.25]]}}, "measured": ["Measured at an unlisted temperature: a = 6.480 Å (Wyckoff, Crystal Structures, volume 1, 1963; COD 9008840). The relaxed volume is 10.1% larger."], "notes_on_the_results": {"notes": ["Relaxed CdTe: space group F-43m, 2 atoms in the primitive cell, 37.46 Å³ per atom, 5.32 g/cm³", "Neighbours: Cd has 4 Te at 2.90 Å [CdTe₄ tetrahedron]. Te has 4 Cd at 2.90 Å.", "Formation energy: −0.630 eV per atom, from hcp Cd (space group P6_3/mmc) and trigonal Te (space group P3_121).", "Magnetism: no moments survive from a start with parallel spins.", "Band gap (LAK): 1.11 eV, direct, at Γ. Spin–orbit coupling, which is left out, may narrow this gap. In our tests on 257 tellurides, pooled over methods from PBE and r²SCAN to hybrids and G₀W₀, it took 0.2 eV off the gap in the median, and up to 0.6."]}, "run_times": {"this_calculation": ["VASP, LAK single point (2 atoms, 4×4×4 k-mesh, spin-polarised, light settings): 32 s on 4 vCPUs (AMD EPYC).", "The learned potential PET-OMat, finite-difference Hessian to precondition DFT's relaxation, 2 runs (2 atoms): 6 to 8 s each on 4 vCPUs.", "VASP, LAK relaxation, 2 runs (2 atoms): 88 s (7×7×7 k-mesh, 3 steps) and 96 s (4×4×4 k-mesh, 4 steps) on 4 vCPUs (AMD EPYC).", "VASP, LAK single point with band energies (2 atoms, 5×5×5 k-mesh, bands at 49 k-points): 82 s on 4 vCPUs (AMD EPYC).", "Together these used 21 vCPU-minutes."]}}